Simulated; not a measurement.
{"material": "amorphous PScO₄ on GaN", "family": "amorphous insulators on GaN and silicon carbide", "design": {"channel": "GaN", "host": "P", "guest": "Sc", "share": 0.5, "nitrogen": 0}, "what": "one periodic stack of amorphous PScO₄ and GaN(0001), with two interfaces", "formula": "Ga120Sc19H18N120O85P19", "method": "Quenched from the melt with the learned potential PET-MAD, and partly relaxed in r²SCAN with the channel's inner planes held. The barriers use this stack's line-up, HSE06 edges for the channel, and dielectric-dependent PBE0 edges for the vibrating glass. The channel is two mirrored halves, whose backs are capped with hydrogen and face each other across a gap.", "check_against_measurements": {"summary": "Barriers for holes were compared with 18 photoemission values from three groups, mostly of simple oxides on GaN. A change of insulator within one group's values was 0.63 eV off, against 1.03 eV for predicting no change, but among the metal oxides alone it was hardly better than predicting no change. Barriers for electrons failed the same check (1.6 eV off, no better than no change), and oxynitrides, the interface's own dipole and the other properties are unchecked.", "properties": {"barrier for holes": {"bar": "missed, with an error in a change of 0.63 eV, where 0.5 was allowed and predicting no change gives 1.03", "least_change_taken_as_resolved": "0.65 eV"}}, "failed": {"barrier for electrons": "an error in a change of 1.63 eV, against a bar of 0.50 and 1.60 for predicting no change"}}, "known_limit": "Against 12 measured cases on GaN and SiC, ten of this method's conduction edges were within about 0.8 eV, as often high as low. MgO's was about 3 eV too low, and that of an oxide of Al and Ti 1.5 eV too high. So a change in the barrier for electrons between insulators was no better than predicting none.", "caveats": ["By our own rule, a cell is partly crystallised if its cations' strongest Bragg peak is over half a perfect crystal's. Glassy ones have 0.15 to 0.4 of it, and some lie between.", "The hybrid's gaps of these glasses can miss those of real films by about 2 eV either way. Silica's is 9.9 eV against a measured 8.9 (Afanas'ev and Stesmans, 2000), and MgO's barriers on GaN are 2.3 eV for holes and 0.1 for electrons, against a measured 1.2 and 2.8 (Supardan and colleagues, 2019)."], "quench_ps": 13.8, "partly_crystallised": false, "strongest_bragg_peak_of_the_cations": 0.203, "barriers_ev": {"electrons": 3.514, "holes": 1.541}, "r2scan_gap_at_one_k_point_ev": 2.295, "largest_force_left_ev_angstrom": 0.063, "structure_from_learned_potential": {"lattice_angstrom": [[9.567, 5.524, 0.0], [-9.567, 5.524, 0.0], [0.0, 0.0, 46.526]], "sites_fractional": [["Ga", 0.9984, 0.4934, 0.6036], ["Ga", 0.1776, 0.837, 0.6047], ["Ga", 0.995, 0.995, 0.6008], ["Ga", 0.1672, 0.3259, 0.602], ["Ga", 0.3287, 0.6566, 0.6051], ["Ga", 0.3278, 0.163, 0.6051], ["Ga", 0.5025, 0.496, 0.6012], ["Ga", 0.664, 0.8298, 0.6046], ["Ga", 0.5038, 0.9983, 0.6015], ["Ga", 0.6631, 0.3289, 0.6007], ["Ga", 0.8345, 0.6641, 0.6022], ["Ga", 0.8336, 0.1669, 0.602], ["N", 0.1652, 0.664, 0.5908], ["N", 0.3371, 0.0019, 0.5902], ["N", 0.1647, 0.1619, 0.5873], ["N", 0.3337, 0.4949, 0.5896], ["N", 0.4948, 0.825, 0.5901], ["N", 0.497, 0.329, 0.5879], ["N", 0.6682, 0.6665, 0.5895], ["N", 0.8261, 0.9951, 0.5886], ["N", 0.6663, 0.165, 0.588], ["N", 0.8339, 0.4968, 0.5895], ["N", 0.0051, 0.8305, 0.5903], ["N", 0.0028, 0.3311, 0.5892], ["Ga", 0.1668, 0.6666, 0.5481], ["Ga", 0.3335, 0.001, 0.5477], ["Ga", 0.1673, 0.1666, 0.5465], ["Ga", 0.3332, 0.4994, 0.5473], ["Ga", 0.4992, 0.8315, 0.5478], ["Ga", 0.4988, 0.3323, 0.5467], ["Ga", 0.6668, 0.6673, 0.5473], ["Ga", 0.8318, 0.9991, 0.547], ["Ga", 0.6665, 0.1664, 0.5465], ["Ga", 0.8338, 0.4997, 0.5472], ["Ga", 0.0015, 0.8333, 0.5475], ["Ga", 0.0007, 0.333, 0.5471], ["N", 0.0, 0.5, 0.5335], ["N", 0.1667, 0.8333, 0.5335], ["N", 0.0, 0.0, 0.5335], ["N", 0.1667, 0.3333, 0.5335], ["N", 0.3333, 0.6667, 0.5335], ["N", 0.3333, 0.1667, 0.5335], ["N", 0.5, 0.5, 0.5335], ["N", 0.6667, 0.8333, 0.5335], ["N", 0.5, 0.0, 0.5335], ["N", 0.6667, 0.3333, 0.5335], ["N", 0.8333, 0.6667, 0.5335], ["N", 0.8333, 0.1667, 0.5335], ["Ga", 0.0, 0.5, 0.4914], ["Ga", 0.1667, 0.8333, 0.4914], ["Ga", 0.0, 0.0, 0.4914], ["Ga", 0.1667, 0.3333, 0.4914], ["Ga", 0.3333, 0.6667, 0.4914], ["Ga", 0.3333, 0.1667, 0.4914], ["Ga", 0.5, 0.5, 0.4914], ["Ga", 0.6667, 0.8333, 0.4914], ["Ga", 0.5, 0.0, 0.4914], ["Ga", 0.6667, 0.3333, 0.4914], ["Ga", 0.8333, 0.6667, 0.4914], ["Ga", 0.8333, 0.1667, 0.4914], ["N", 0.1667, 0.6667, 0.4776], ["N", 0.3333, 1.0, 0.4776], ["N", 0.1667, 0.1667, 0.4776], ["N", 0.3333, 0.5, 0.4776], ["N", 0.5, 0.8333, 0.4776], ["N", 0.5, 0.3333, 0.4776], ["N", 0.6667, 0.6667, 0.4776], ["N", 0.8333, 1.0, 0.4776], ["N", 0.6667, 0.1667, 0.4776], ["N", 0.8333, 0.5, 0.4776], ["N", 0.0, 0.8333, 0.4776], ["N", 1.0, 0.3333, 0.4776], ["Ga", 0.1667, 0.6667, 0.4356], ["Ga", 0.3333, 1.0, 0.4356], ["Ga", 0.1667, 0.1667, 0.4356], ["Ga", 0.3333, 0.5, 0.4356], ["Ga", 0.5, 0.8333, 0.4356], ["Ga", 0.5, 0.3333, 0.4356], ["Ga", 0.6667, 0.6667, 0.4356], ["Ga", 0.8333, 1.0, 0.4356], ["Ga", 0.6667, 0.1667, 0.4356], ["Ga", 0.8333, 0.5, 0.4356], ["Ga", 0.0, 0.8333, 0.4356], ["Ga", 1.0, 0.3333, 0.4356], ["N", 0.0, 0.5, 0.4218], ["N", 0.1667, 0.8333, 0.4218], ["N", 0.0, 0.0, 0.4218], ["N", 0.1667, 0.3333, 0.4218], ["N", 0.3333, 0.6667, 0.4218], ["N", 0.3333, 0.1667, 0.4218], ["N", 0.5, 0.5, 0.4218], ["N", 0.6667, 0.8333, 0.4218], ["N", 0.5, 0.0, 0.4218], ["N", 0.6667, 0.3333, 0.4218], ["N", 0.8333, 0.6667, 0.4218], ["N", 0.8333, 0.1667, 0.4218], ["Ga", 0.0, 0.5, 0.3798], ["Ga", 0.1667, 0.8333, 0.3798], ["Ga", 0.0, 0.0, 0.3798], ["Ga", 0.1667, 0.3333, 0.3798], ["Ga", 0.3333, 0.6667, 0.3798], ["Ga", 0.3333, 0.1667, 0.3798], ["Ga", 0.5, 0.5, 0.3798], ["Ga", 0.6667, 0.8333, 0.3798], ["Ga", 0.5, 0.0, 0.3798], ["Ga", 0.6667, 0.3333, 0.3798], ["Ga", 0.8333, 0.6667, 0.3798], ["Ga", 0.8333, 0.1667, 0.3798], ["N", 0.1667, 0.6667, 0.366], ["N", 0.3333, 1.0, 0.366], ["N", 0.1667, 0.1667, 0.366], ["N", 0.3333, 0.5, 0.366], ["N", 0.5, 0.8333, 0.366], ["N", 0.5, 0.3333, 0.366], ["N", 0.6667, 0.6667, 0.366], ["N", 0.8333, 1.0, 0.366], ["N", 0.6667, 0.1667, 0.366], ["N", 0.8333, 0.5, 0.366], ["N", 0.0, 0.8333, 0.366], ["N", 1.0, 0.3333, 0.366], ["H", 0.3333, 1.0, 0.3441], ["H", 0.1667, 0.1667, 0.3441], ["H", 0.3333, 0.5, 0.3441], ["H", 0.5, 0.8333, 0.3441], ["H", 0.6667, 0.6667, 0.3441], ["H", 0.6667, 0.1667, 0.3441], ["H", 0.8333, 0.5, 0.3441], ["H", 0.0, 0.8333, 0.3441], ["H", 1.0, 0.3333, 0.3441], ["Ga", 0.9978, 0.5003, 0.998], ["Ga", 0.1691, 0.8338, 0.0002], ["Ga", 0.9979, 0.9968, 0.9991], ["Ga", 0.1729, 0.3416, 0.9983], ["Ga", 0.3383, 0.6705, 0.0022], ["Ga", 0.3342, 0.1631, 0.0026], ["Ga", 0.5032, 0.5017, 0.0019], ["Ga", 0.6712, 0.8333, 0.9993], ["Ga", 0.502, 0.001, 0.0023], ["Ga", 0.664, 0.3337, 0.9979], ["Ga", 0.8347, 0.6645, 0.0006], ["Ga", 0.8319, 0.1676, 0.999], ["N", 0.1674, 0.6661, 0.0129], ["N", 0.3327, 0.9971, 0.0161], ["N", 0.1654, 0.1683, 0.0112], ["N", 0.3351, 0.501, 0.0151], ["N", 0.5073, 0.836, 0.0141], ["N", 0.4984, 0.333, 0.0141], ["N", 0.6695, 0.6671, 0.0144], ["N", 0.8351, 0.0022, 0.0134], ["N", 0.667, 0.1704, 0.0138], ["N", 0.8308, 0.4978, 0.0139], ["N", 0.0023, 0.8329, 0.0137], ["N", 0.0029, 0.3345, 0.0118], ["Ga", 0.166, 0.6663, 0.0554], ["Ga", 0.333, 0.999, 0.0569], ["Ga", 0.1658, 0.1671, 0.055], ["Ga", 0.3333, 0.4995, 0.0564], ["Ga", 0.5018, 0.8339, 0.0561], ["Ga", 0.5009, 0.3336, 0.056], ["Ga", 0.6674, 0.6671, 0.056], ["Ga", 0.8334, 0.0004, 0.0553], ["Ga", 0.6672, 0.1681, 0.0556], ["Ga", 0.8327, 0.4994, 0.0554], ["Ga", 0.0005, 0.8332, 0.0556], ["Ga", 0.0004, 0.3337, 0.0547], ["N", 0.0, 0.5, 0.0696], ["N", 0.1667, 0.8333, 0.0696], ["N", 0.0, 0.0, 0.0696], ["N", 0.1667, 0.3333, 0.0696], ["N", 0.3333, 0.6667, 0.0696], ["N", 0.3333, 0.1667, 0.0696], ["N", 0.5, 0.5, 0.0696], ["N", 0.6667, 0.8333, 0.0696], ["N", 0.5, 0.0, 0.0696], ["N", 0.6667, 0.3333, 0.0696], ["N", 0.8333, 0.6667, 0.0696], ["N", 0.8333, 0.1667, 0.0696], ["Ga", 0.0, 0.5, 0.1116], ["Ga", 0.1667, 0.8333, 0.1116], ["Ga", 0.0, 0.0, 0.1116], ["Ga", 0.1667, 0.3333, 0.1116], ["Ga", 0.3333, 0.6667, 0.1116], ["Ga", 0.3333, 0.1667, 0.1116], ["Ga", 0.5, 0.5, 0.1116], ["Ga", 0.6667, 0.8333, 0.1116], ["Ga", 0.5, 0.0, 0.1116], ["Ga", 0.6667, 0.3333, 0.1116], ["Ga", 0.8333, 0.6667, 0.1116], ["Ga", 0.8333, 0.1667, 0.1116], ["N", 0.1667, 0.6667, 0.1254], ["N", 0.3333, 1.0, 0.1254], ["N", 0.1667, 0.1667, 0.1254], ["N", 0.3333, 0.5, 0.1254], ["N", 0.5, 0.8333, 0.1254], ["N", 0.5, 0.3333, 0.1254], ["N", 0.6667, 0.6667, 0.1254], ["N", 0.8333, 1.0, 0.1254], ["N", 0.6667, 0.1667, 0.1254], ["N", 0.8333, 0.5, 0.1254], ["N", 0.0, 0.8333, 0.1254], ["N", 1.0, 0.3333, 0.1254], ["Ga", 0.1667, 0.6667, 0.1675], ["Ga", 0.3333, 1.0, 0.1675], ["Ga", 0.1667, 0.1667, 0.1675], ["Ga", 0.3333, 0.5, 0.1675], ["Ga", 0.5, 0.8333, 0.1675], ["Ga", 0.5, 0.3333, 0.1675], ["Ga", 0.6667, 0.6667, 0.1675], ["Ga", 0.8333, 1.0, 0.1675], ["Ga", 0.6667, 0.1667, 0.1675], ["Ga", 0.8333, 0.5, 0.1675], ["Ga", 0.0, 0.8333, 0.1675], ["Ga", 1.0, 0.3333, 0.1675], ["N", 0.0, 0.5, 0.1812], ["N", 0.1667, 0.8333, 0.1812], ["N", 0.0, 0.0, 0.1812], ["N", 0.1667, 0.3333, 0.1812], ["N", 0.3333, 0.6667, 0.1812], ["N", 0.3333, 0.1667, 0.1812], ["N", 0.5, 0.5, 0.1812], ["N", 0.6667, 0.8333, 0.1812], ["N", 0.5, 0.0, 0.1812], ["N", 0.6667, 0.3333, 0.1812], ["N", 0.8333, 0.6667, 0.1812], ["N", 0.8333, 0.1667, 0.1812], ["Ga", 0.0, 0.5, 0.2233], ["Ga", 0.1667, 0.8333, 0.2233], ["Ga", 0.0, 0.0, 0.2233], ["Ga", 0.1667, 0.3333, 0.2233], ["Ga", 0.3333, 0.6667, 0.2233], ["Ga", 0.3333, 0.1667, 0.2233], ["Ga", 0.5, 0.5, 0.2233], ["Ga", 0.6667, 0.8333, 0.2233], ["Ga", 0.5, 0.0, 0.2233], ["Ga", 0.6667, 0.3333, 0.2233], ["Ga", 0.8333, 0.6667, 0.2233], ["Ga", 0.8333, 0.1667, 0.2233], ["N", 0.1667, 0.6667, 0.237], ["N", 0.3333, 1.0, 0.237], ["N", 0.1667, 0.1667, 0.237], ["N", 0.3333, 0.5, 0.237], ["N", 0.5, 0.8333, 0.237], ["N", 0.5, 0.3333, 0.237], ["N", 0.6667, 0.6667, 0.237], ["N", 0.8333, 1.0, 0.237], ["N", 0.6667, 0.1667, 0.237], ["N", 0.8333, 0.5, 0.237], ["N", 0.0, 0.8333, 0.237], ["N", 1.0, 0.3333, 0.237], ["H", 0.3333, 1.0, 0.259], ["H", 0.1667, 0.1667, 0.259], ["H", 0.3333, 0.5, 0.259], ["H", 0.5, 0.8333, 0.259], ["H", 0.6667, 0.6667, 0.259], ["H", 0.6667, 0.1667, 0.259], ["H", 0.8333, 0.5, 0.259], ["H", 0.0, 0.8333, 0.259], ["H", 1.0, 0.3333, 0.259], ["O", 0.8369, 0.6917, 0.6413], ["Sc", 0.7382, 0.0248, 0.6661], ["O", 0.0538, 0.2081, 0.8748], ["O", 0.8388, 0.8085, 0.9162], ["O", 0.0085, 0.877, 0.8522], ["O", 0.3353, 0.4306, 0.8066], ["O", 0.492, 0.5177, 0.9617], ["O", 0.8101, 0.5102, 0.6777], ["O", 0.171, 0.2721, 0.6408], ["O", 0.5267, 0.0005, 0.6418], ["O", 0.5383, 0.3649, 0.6863], ["O", 0.1705, 0.5255, 0.8035], ["O", 0.0628, 0.1653, 0.7307], ["P", 0.3408, 0.9905, 0.9507], ["O", 0.8306, 0.4937, 0.7323], ["Sc", 0.7607, 0.3399, 0.8738], ["O", 0.3476, 0.3084, 0.9131], ["Sc", 0.6837, 0.5242, 0.7132], ["Sc", 0.9482, 0.3598, 0.7983], ["O", 0.86, 0.989, 0.7007], ["O", 0.4632, 0.9786, 0.9635], ["O", 0.7809, 0.1442, 0.9614], ["O", 0.9307, 0.5312, 0.8909], ["O", 0.5201, 0.6105, 0.7043], ["Sc", 0.8397, 0.329, 0.6723], ["Sc", 0.5053, 0.485, 0.8931], ["P", 0.401, 0.918, 0.6626], ["O", 0.6299, 0.3928, 0.9013], ["O", 0.527, 0.4917, 0.6423], ["O", 0.6441, 0.3513, 0.9592], ["O", 0.6724, 0.9595, 0.7991], ["P", 0.9159, 0.1534, 0.8561], ["P", 0.5367, 0.8135, 0.8054], ["O", 0.5238, 0.2759, 0.7914], ["O", 0.3072, 0.5254, 0.7585], ["P", 0.8901, 0.6662, 0.6697], ["O", 0.5256, 0.1993, 0.7411], ["O", 0.9448, 0.4432, 0.8446], ["Sc", 0.5098, 0.6025, 0.7473], ["O", 0.9995, 0.4775, 0.6433], ["P", 0.0441, 0.5342, 0.8696], ["O", 0.0148, 0.4657, 0.7569], ["Sc", 0.5147, 0.0396, 0.7201], ["O", 0.3471, 0.1288, 0.9638], ["P", 0.9964, 0.1342, 0.7019], ["O", 0.1109, 0.1148, 0.6832], ["O", 0.23, 0.4045, 0.9585], ["Sc", 0.8208, 0.4642, 0.9346], ["P", 0.1435, 0.9889, 0.8381], ["O", 0.3036, 0.9116, 0.7412], ["Sc", 0.1686, 0.3433, 0.9097], ["O", 0.3722, 0.034, 0.9196], ["Sc", 0.8696, 0.8485, 0.7313], ["O", 0.3086, 0.191, 0.7626], ["O", 0.4099, 0.8272, 0.7991], ["Sc", 0.1497, 0.6162, 0.667], ["O", 0.1652, 0.0341, 0.6357], ["O", 0.3983, 0.2291, 0.6427], ["O", 0.7051, 0.8178, 0.9604], ["O", 0.777, 0.0365, 0.9129], ["P", 0.2365, 0.4523, 0.7862], ["O", 0.8069, 0.1913, 0.8643], ["O", 0.9496, 0.0358, 0.6401], ["O", 0.8099, 0.1879, 0.6403], ["Sc", 0.2181, 0.7478, 0.8167], ["P", 0.3725, 0.5398, 0.9505], ["O", 0.6478, 0.8282, 0.6447], ["P", 0.1548, 0.8257, 0.7509], ["O", 0.3091, 0.6027, 0.6442], ["O", 0.9679, 0.9516, 0.96], ["O", 0.0676, 0.9031, 0.7476], ["O", 0.5394, 0.7697, 0.8361], ["O", 0.966, 0.2346, 0.6863], ["P", 0.466, 0.2691, 0.7599], ["O", 0.2322, 0.1177, 0.857], ["O", 0.7883, 0.2743, 0.9172], ["Sc", 0.4764, 0.2518, 0.928], ["O", 0.7884, 0.4022, 0.7956], ["P", 0.5285, 0.3554, 0.6542], ["O", 0.4305, 0.8158, 0.6806], ["O", 0.6348, 0.3202, 0.8397], ["O", 0.6545, 0.346, 0.6408], ["O", 0.2713, 0.8285, 0.6427], ["Sc", 0.4919, 0.6636, 0.6663], ["P", 0.1048, 0.1176, 0.6496], ["O", 0.7184, 0.6785, 0.7435], ["O", 0.0465, 0.7267, 0.6693], ["O", 0.6353, 0.9743, 0.7459], ["O", 0.9955, 0.249, 0.9314], ["O", 0.387, 0.012, 0.6841], ["P", 0.9813, 0.5263, 0.7316], ["O", 0.1229, 0.4721, 0.885], ["P", 0.6592, 0.3862, 0.8101], ["O", 0.3742, 0.6679, 0.9633], ["Sc", 0.5278, 0.577, 0.8315], ["O", 0.5206, 0.4176, 0.7478], ["O", 0.1117, 0.0641, 0.8121], ["O", 0.9666, 0.5026, 0.9604], ["Sc", 0.827, 0.83, 0.8737], ["O", 0.5482, 0.7046, 0.7868], ["O", 0.1149, 0.3026, 0.7804], ["O", 0.2006, 0.8648, 0.9599], ["Sc", 0.2081, 0.2708, 0.8407], ["O", 0.3839, 0.4296, 0.8589], ["O", 0.8424, 0.7284, 0.6941], ["Sc", 0.1033, 0.1141, 0.7705], ["O", 0.0808, 0.6946, 0.7292], ["O", 0.684, 0.1358, 0.692], ["P", 0.8364, 0.8194, 0.9486], ["O", 0.2307, 0.9278, 0.8271], ["O", 0.8205, 0.182, 0.7745], ["P", 0.7482, 0.0279, 0.7691], ["O", 0.0188, 0.4873, 0.7019], ["O", 0.6499, 0.5186, 0.8101], ["O", 0.8358, 0.6836, 0.9601], ["O", 0.9887, 0.2284, 0.8274], ["O", 0.8557, 0.9774, 0.764], ["O", 0.379, 0.5516, 0.9177], ["O", 0.8456, 0.9956, 0.8534], ["P", 0.8332, 0.1674, 0.9296], ["O", 0.6542, 0.6445, 0.867], ["O", 0.1462, 0.6758, 0.8566], ["O", 0.1271, 0.7599, 0.7803]]}, "structure_after_r2scan": {"lattice_angstrom": [[9.567, 5.524, 0.0], [-9.567, 5.524, 0.0], [0.0, 0.0, 46.526]], "sites_fractional": [["Ga", 0.9962, 0.4943, 0.6036], ["Ga", 0.1749, 0.8385, 0.605], ["Ga", 0.9936, 0.9973, 0.6008], ["Ga", 0.1666, 0.3279, 0.6023], ["Ga", 0.3285, 0.6598, 0.6059], ["Ga", 0.3268, 0.1646, 0.6059], ["Ga", 0.5014, 0.498, 0.6014], ["Ga", 0.6637, 0.8319, 0.6042], ["Ga", 0.5025, 0.001, 0.6013], ["Ga", 0.6624, 0.3314, 0.6013], ["Ga", 0.8327, 0.6668, 0.6024], ["Ga", 0.8327, 0.1675, 0.6035], ["N", 0.1645, 0.6658, 0.5913], ["N", 0.3351, 0.0033, 0.5904], ["N", 0.1647, 0.1637, 0.5874], ["N", 0.3327, 0.4975, 0.5899], ["N", 0.4936, 0.8278, 0.5901], ["N", 0.4962, 0.3307, 0.5881], ["N", 0.6665, 0.6678, 0.5891], ["N", 0.8251, 0.9976, 0.5884], ["N", 0.6667, 0.1678, 0.5884], ["N", 0.8326, 0.4995, 0.5896], ["N", 0.0039, 0.8328, 0.5904], ["N", 0.0012, 0.3316, 0.5895], ["Ga", 0.1668, 0.6668, 0.5483], ["Ga", 0.3332, 0.0013, 0.5478], ["Ga", 0.1675, 0.1669, 0.5467], ["Ga", 0.3331, 0.4998, 0.5476], ["Ga", 0.499, 0.8318, 0.5479], ["Ga", 0.4988, 0.3325, 0.547], ["Ga", 0.6666, 0.6674, 0.5472], ["Ga", 0.8314, 0.9997, 0.547], ["Ga", 0.667, 0.167, 0.5469], ["Ga", 0.8335, 0.5001, 0.5474], ["Ga", 0.0013, 0.8334, 0.5476], ["Ga", 0.0002, 0.3327, 0.5475], ["N", 0.0, 0.5, 0.5335], ["N", 0.1667, 0.8333, 0.5335], ["N", 0.0, 0.0, 0.5335], ["N", 0.1667, 0.3333, 0.5335], ["N", 0.3333, 0.6667, 0.5335], ["N", 0.3333, 0.1667, 0.5335], ["N", 0.5, 0.5, 0.5335], ["N", 0.6667, 0.8333, 0.5335], ["N", 0.5, 0.0, 0.5335], ["N", 0.6667, 0.3333, 0.5335], ["N", 0.8333, 0.6667, 0.5335], ["N", 0.8333, 0.1667, 0.5335], ["Ga", 0.0, 0.5, 0.4914], ["Ga", 0.1667, 0.8333, 0.4914], ["Ga", 0.0, 0.0, 0.4914], ["Ga", 0.1667, 0.3333, 0.4914], ["Ga", 0.3333, 0.6667, 0.4914], ["Ga", 0.3333, 0.1667, 0.4914], ["Ga", 0.5, 0.5, 0.4914], ["Ga", 0.6667, 0.8333, 0.4914], ["Ga", 0.5, 0.0, 0.4914], ["Ga", 0.6667, 0.3333, 0.4914], ["Ga", 0.8333, 0.6667, 0.4914], ["Ga", 0.8333, 0.1667, 0.4914], ["N", 0.1667, 0.6667, 0.4776], ["N", 0.3333, 1.0, 0.4776], ["N", 0.1667, 0.1667, 0.4776], ["N", 0.3333, 0.5, 0.4776], ["N", 0.5, 0.8333, 0.4776], ["N", 0.5, 0.3333, 0.4776], ["N", 0.6667, 0.6667, 0.4776], ["N", 0.8333, 1.0, 0.4776], ["N", 0.6667, 0.1667, 0.4776], ["N", 0.8333, 0.5, 0.4776], ["N", 0.0, 0.8333, 0.4776], ["N", 1.0, 0.3333, 0.4776], ["Ga", 0.1667, 0.6667, 0.4356], ["Ga", 0.3333, 1.0, 0.4356], ["Ga", 0.1667, 0.1667, 0.4356], ["Ga", 0.3333, 0.5, 0.4356], ["Ga", 0.5, 0.8333, 0.4356], ["Ga", 0.5, 0.3333, 0.4356], ["Ga", 0.6667, 0.6667, 0.4356], ["Ga", 0.8333, 1.0, 0.4356], ["Ga", 0.6667, 0.1667, 0.4356], ["Ga", 0.8333, 0.5, 0.4356], ["Ga", 0.0, 0.8333, 0.4356], ["Ga", 1.0, 0.3333, 0.4356], ["N", 0.0, 0.5, 0.4218], ["N", 0.1667, 0.8333, 0.4218], ["N", 0.0, 0.0, 0.4218], ["N", 0.1667, 0.3333, 0.4218], ["N", 0.3333, 0.6667, 0.4218], ["N", 0.3333, 0.1667, 0.4218], ["N", 0.5, 0.5, 0.4218], ["N", 0.6667, 0.8333, 0.4218], ["N", 0.5, 0.0, 0.4218], ["N", 0.6667, 0.3333, 0.4218], ["N", 0.8333, 0.6667, 0.4218], ["N", 0.8333, 0.1667, 0.4218], ["Ga", 0.0, 0.5, 0.3798], ["Ga", 0.1667, 0.8333, 0.3798], ["Ga", 0.0, 0.0, 0.3798], ["Ga", 0.1667, 0.3333, 0.3798], ["Ga", 0.3333, 0.6667, 0.3798], ["Ga", 0.3333, 0.1667, 0.3798], ["Ga", 0.5, 0.5, 0.3798], ["Ga", 0.6667, 0.8333, 0.3798], ["Ga", 0.5, 0.0, 0.3798], ["Ga", 0.6667, 0.3333, 0.3798], ["Ga", 0.8333, 0.6667, 0.3798], ["Ga", 0.8333, 0.1667, 0.3798], ["N", 0.1667, 0.6667, 0.366], ["N", 0.3333, 1.0, 0.366], ["N", 0.1667, 0.1667, 0.366], ["N", 0.3333, 0.5, 0.366], ["N", 0.5, 0.8333, 0.366], ["N", 0.5, 0.3333, 0.366], ["N", 0.6667, 0.6667, 0.366], ["N", 0.8333, 1.0, 0.366], ["N", 0.6667, 0.1667, 0.366], ["N", 0.8333, 0.5, 0.366], ["N", 0.0, 0.8333, 0.366], ["N", 1.0, 0.3333, 0.366], ["H", 0.3333, 1.0, 0.3441], ["H", 0.1667, 0.1667, 0.3441], ["H", 0.3333, 0.5, 0.3441], ["H", 0.5, 0.8333, 0.3441], ["H", 0.6667, 0.6667, 0.3441], ["H", 0.6667, 0.1667, 0.3441], ["H", 0.8333, 0.5, 0.3441], ["H", 0.0, 0.8333, 0.3441], ["H", 1.0, 0.3333, 0.3441], ["Ga", 0.9979, 0.4995, 0.9981], ["Ga", 0.1699, 0.8351, 0.0001], ["Ga", 0.9984, 0.9966, 0.9996], ["Ga", 0.1731, 0.3412, 0.9984], ["Ga", 0.3376, 0.6701, 0.0023], ["Ga", 0.3355, 0.1644, 0.0022], ["Ga", 0.5031, 0.5026, 0.0017], ["Ga", 0.6722, 0.8332, 0.9994], ["Ga", 0.5022, 0.0008, 0.0018], ["Ga", 0.6649, 0.3349, 0.9976], ["Ga", 0.8354, 0.6646, 0.0013], ["Ga", 0.8328, 0.1659, 0.9977], ["N", 0.1674, 0.6667, 0.0129], ["N", 0.3341, 0.9985, 0.0159], ["N", 0.1664, 0.1683, 0.0114], ["N", 0.3352, 0.5011, 0.0152], ["N", 0.5075, 0.836, 0.0138], ["N", 0.4994, 0.3341, 0.0139], ["N", 0.6695, 0.667, 0.0146], ["N", 0.8353, 0.0021, 0.0135], ["N", 0.6691, 0.1703, 0.0128], ["N", 0.8314, 0.4979, 0.014], ["N", 0.0036, 0.8333, 0.0141], ["N", 0.0022, 0.3326, 0.0116], ["Ga", 0.1658, 0.6664, 0.0553], ["Ga", 0.3331, 0.9992, 0.0567], ["Ga", 0.1661, 0.1672, 0.055], ["Ga", 0.3332, 0.4995, 0.0564], ["Ga", 0.5019, 0.834, 0.0559], ["Ga", 0.501, 0.3338, 0.0558], ["Ga", 0.6672, 0.667, 0.0561], ["Ga", 0.8333, 0.0006, 0.0553], ["Ga", 0.6677, 0.1682, 0.055], ["Ga", 0.8327, 0.4993, 0.0554], ["Ga", 0.0007, 0.8333, 0.0558], ["Ga", 0.0001, 0.333, 0.0545], ["N", 0.0, 0.5, 0.0696], ["N", 0.1667, 0.8333, 0.0696], ["N", 0.0, 0.0, 0.0696], ["N", 0.1667, 0.3333, 0.0696], ["N", 0.3333, 0.6667, 0.0696], ["N", 0.3333, 0.1667, 0.0696], ["N", 0.5, 0.5, 0.0696], ["N", 0.6667, 0.8333, 0.0696], ["N", 0.5, 0.0, 0.0696], ["N", 0.6667, 0.3333, 0.0696], ["N", 0.8333, 0.6667, 0.0696], ["N", 0.8333, 0.1667, 0.0696], ["Ga", 0.0, 0.5, 0.1116], ["Ga", 0.1667, 0.8333, 0.1116], ["Ga", 0.0, 0.0, 0.1116], ["Ga", 0.1667, 0.3333, 0.1116], ["Ga", 0.3333, 0.6667, 0.1116], ["Ga", 0.3333, 0.1667, 0.1116], ["Ga", 0.5, 0.5, 0.1116], ["Ga", 0.6667, 0.8333, 0.1116], ["Ga", 0.5, 0.0, 0.1116], ["Ga", 0.6667, 0.3333, 0.1116], ["Ga", 0.8333, 0.6667, 0.1116], ["Ga", 0.8333, 0.1667, 0.1116], ["N", 0.1667, 0.6667, 0.1254], ["N", 0.3333, 1.0, 0.1254], ["N", 0.1667, 0.1667, 0.1254], ["N", 0.3333, 0.5, 0.1254], ["N", 0.5, 0.8333, 0.1254], ["N", 0.5, 0.3333, 0.1254], ["N", 0.6667, 0.6667, 0.1254], ["N", 0.8333, 1.0, 0.1254], ["N", 0.6667, 0.1667, 0.1254], ["N", 0.8333, 0.5, 0.1254], ["N", 0.0, 0.8333, 0.1254], ["N", 1.0, 0.3333, 0.1254], ["Ga", 0.1667, 0.6667, 0.1675], ["Ga", 0.3333, 1.0, 0.1675], ["Ga", 0.1667, 0.1667, 0.1675], ["Ga", 0.3333, 0.5, 0.1675], ["Ga", 0.5, 0.8333, 0.1675], ["Ga", 0.5, 0.3333, 0.1675], ["Ga", 0.6667, 0.6667, 0.1675], ["Ga", 0.8333, 1.0, 0.1675], ["Ga", 0.6667, 0.1667, 0.1675], ["Ga", 0.8333, 0.5, 0.1675], ["Ga", 0.0, 0.8333, 0.1675], ["Ga", 1.0, 0.3333, 0.1675], ["N", 0.0, 0.5, 0.1812], ["N", 0.1667, 0.8333, 0.1812], ["N", 0.0, 0.0, 0.1812], ["N", 0.1667, 0.3333, 0.1812], ["N", 0.3333, 0.6667, 0.1812], ["N", 0.3333, 0.1667, 0.1812], ["N", 0.5, 0.5, 0.1812], ["N", 0.6667, 0.8333, 0.1812], ["N", 0.5, 0.0, 0.1812], ["N", 0.6667, 0.3333, 0.1812], ["N", 0.8333, 0.6667, 0.1812], ["N", 0.8333, 0.1667, 0.1812], ["Ga", 0.0, 0.5, 0.2233], ["Ga", 0.1667, 0.8333, 0.2233], ["Ga", 0.0, 0.0, 0.2233], ["Ga", 0.1667, 0.3333, 0.2233], ["Ga", 0.3333, 0.6667, 0.2233], ["Ga", 0.3333, 0.1667, 0.2233], ["Ga", 0.5, 0.5, 0.2233], ["Ga", 0.6667, 0.8333, 0.2233], ["Ga", 0.5, 0.0, 0.2233], ["Ga", 0.6667, 0.3333, 0.2233], ["Ga", 0.8333, 0.6667, 0.2233], ["Ga", 0.8333, 0.1667, 0.2233], ["N", 0.1667, 0.6667, 0.237], ["N", 0.3333, 1.0, 0.237], ["N", 0.1667, 0.1667, 0.237], ["N", 0.3333, 0.5, 0.237], ["N", 0.5, 0.8333, 0.237], ["N", 0.5, 0.3333, 0.237], ["N", 0.6667, 0.6667, 0.237], ["N", 0.8333, 1.0, 0.237], ["N", 0.6667, 0.1667, 0.237], ["N", 0.8333, 0.5, 0.237], ["N", 0.0, 0.8333, 0.237], ["N", 1.0, 0.3333, 0.237], ["H", 0.3333, 1.0, 0.259], ["H", 0.1667, 0.1667, 0.259], ["H", 0.3333, 0.5, 0.259], ["H", 0.5, 0.8333, 0.259], ["H", 0.6667, 0.6667, 0.259], ["H", 0.6667, 0.1667, 0.259], ["H", 0.8333, 0.5, 0.259], ["H", 0.0, 0.8333, 0.259], ["H", 1.0, 0.3333, 0.259], ["O", 0.8265, 0.7007, 0.6409], ["Sc", 0.7075, 0.0208, 0.6671], ["O", 0.0596, 0.2116, 0.8717], ["O", 0.8412, 0.8055, 0.9172], ["O", 0.0148, 0.9188, 0.8583], ["O", 0.3416, 0.4586, 0.8068], ["O", 0.4899, 0.5204, 0.9617], ["O", 0.8098, 0.5263, 0.6778], ["O", 0.1705, 0.277, 0.6409], ["O", 0.5242, 0.0182, 0.6415], ["O", 0.5394, 0.3756, 0.6867], ["O", 0.1722, 0.5457, 0.8029], ["O", 0.0483, 0.1578, 0.7308], ["P", 0.342, 0.9945, 0.9504], ["O", 0.8229, 0.4953, 0.7317], ["Sc", 0.7647, 0.3521, 0.8725], ["O", 0.3583, 0.3169, 0.9122], ["Sc", 0.6855, 0.542, 0.7132], ["Sc", 0.9505, 0.3834, 0.7972], ["O", 0.8484, 0.0057, 0.6989], ["O", 0.4658, 0.9845, 0.963], ["O", 0.7943, 0.1271, 0.9593], ["O", 0.9394, 0.5281, 0.892], ["O", 0.5313, 0.6275, 0.7047], ["Sc", 0.8355, 0.334, 0.6733], ["Sc", 0.5173, 0.5015, 0.8936], ["P", 0.4037, 0.9286, 0.663], ["O", 0.6403, 0.4043, 0.9014], ["O", 0.5255, 0.4982, 0.6425], ["O", 0.6464, 0.3511, 0.9589], ["O", 0.6652, 0.9868, 0.7994], ["P", 0.9245, 0.1717, 0.8528], ["P", 0.534, 0.8369, 0.8053], ["O", 0.5248, 0.2983, 0.7921], ["O", 0.3171, 0.5532, 0.7586], ["P", 0.8878, 0.6807, 0.6689], ["O", 0.5184, 0.2138, 0.7421], ["O", 0.9471, 0.4632, 0.8433], ["Sc", 0.5199, 0.6265, 0.7483], ["O", 0.9933, 0.4784, 0.6431], ["P", 0.0501, 0.542, 0.8688], ["O", 0.0192, 0.49, 0.7567], ["Sc", 0.506, 0.0536, 0.7215], ["O", 0.3498, 0.1337, 0.9632], ["P", 0.9896, 0.1463, 0.7014], ["O", 0.1012, 0.1208, 0.6832], ["O", 0.2279, 0.3998, 0.9586], ["Sc", 0.8231, 0.4581, 0.9341], ["P", 0.1438, 0.0112, 0.8403], ["O", 0.2963, 0.922, 0.7414], ["Sc", 0.1757, 0.3473, 0.9066], ["O", 0.3701, 0.0343, 0.9191], ["Sc", 0.8734, 0.8726, 0.7312], ["O", 0.308, 0.2143, 0.7641], ["O", 0.4043, 0.8432, 0.7977], ["Sc", 0.1414, 0.6213, 0.6661], ["O", 0.17, 0.0411, 0.6371], ["O", 0.4011, 0.2365, 0.6431], ["O", 0.707, 0.8158, 0.9607], ["O", 0.7927, 0.0328, 0.9092], ["P", 0.2424, 0.4762, 0.7857], ["O", 0.8228, 0.2132, 0.8644], ["O", 0.9516, 0.0393, 0.6388], ["O", 0.8064, 0.1859, 0.6419], ["Sc", 0.2163, 0.7628, 0.8173], ["P", 0.367, 0.5372, 0.9505], ["O", 0.6431, 0.8317, 0.6437], ["P", 0.1481, 0.8411, 0.7519], ["O", 0.3094, 0.611, 0.6452], ["O", 0.9697, 0.9504, 0.9607], ["O", 0.0678, 0.9252, 0.7498], ["O", 0.5314, 0.7941, 0.8362], ["O", 0.9764, 0.263, 0.6888], ["P", 0.465, 0.2896, 0.7608], ["O", 0.254, 0.1466, 0.8554], ["O", 0.7774, 0.2589, 0.9173], ["Sc", 0.4816, 0.2544, 0.9265], ["O", 0.79, 0.4267, 0.7951], ["P", 0.5299, 0.3638, 0.6546], ["O", 0.4602, 0.8454, 0.6805], ["O", 0.6402, 0.3383, 0.8394], ["O", 0.6568, 0.3556, 0.6412], ["O", 0.2765, 0.831, 0.6438], ["Sc", 0.4938, 0.6683, 0.6663], ["P", 0.1038, 0.1221, 0.6496], ["O", 0.7278, 0.6989, 0.7435], ["O", 0.0432, 0.7368, 0.6652], ["O", 0.6306, 0.9955, 0.7461], ["O", 0.9995, 0.2543, 0.9273], ["O", 0.3785, 0.0143, 0.6846], ["P", 0.9779, 0.5442, 0.7315], ["O", 0.1301, 0.4734, 0.8808], ["P", 0.6616, 0.4085, 0.8103], ["O", 0.3654, 0.6637, 0.9633], ["Sc", 0.5352, 0.6081, 0.8333], ["O", 0.5231, 0.4378, 0.7483], ["O", 0.1096, 0.0821, 0.8136], ["O", 0.9653, 0.493, 0.9605], ["Sc", 0.8221, 0.8745, 0.8779], ["O", 0.5577, 0.7332, 0.7874], ["O", 0.1244, 0.3265, 0.7787], ["O", 0.203, 0.8689, 0.9601], ["Sc", 0.2224, 0.2952, 0.8393], ["O", 0.3948, 0.4506, 0.8595], ["O", 0.8512, 0.7502, 0.6936], ["Sc", 0.1021, 0.1315, 0.7717], ["O", 0.0615, 0.7132, 0.7299], ["O", 0.6779, 0.1529, 0.6924], ["P", 0.8392, 0.8173, 0.9493], ["O", 0.2139, 0.9328, 0.8291], ["O", 0.823, 0.2031, 0.7739], ["P", 0.7442, 0.048, 0.7693], ["O", 0.0234, 0.5122, 0.702], ["O", 0.6509, 0.54, 0.8118], ["O", 0.8387, 0.6826, 0.9611], ["O", 0.9984, 0.2567, 0.8255], ["O", 0.8444, 0.9894, 0.7647], ["O", 0.3743, 0.5517, 0.9179], ["O", 0.8439, 0.0152, 0.848], ["P", 0.8384, 0.1626, 0.9271], ["O", 0.6554, 0.6781, 0.8694], ["O", 0.1518, 0.6879, 0.858], ["O", 0.1234, 0.7733, 0.781]]}, "definitions": "The barrier for holes is the channel's valence edge less the insulator's, and that for electrons is the insulator's conduction edge less the channel's. By our own rule, the glass's valence edge passes over one filled level for every 20 anions, which in oxides usually puts it 0.2 to 0.7 eV under the highest, and with nitrogen can put it further. Its conduction edge passes over up to as many empty levels that are spread over fewer than ten atoms.", "run_times": ["r²SCAN and HSE06 on the channel's crystal (4 atoms): 11 s on 16 vCPUs (Intel Xeon).", "melt, quench and vibrations of the glass with PET-MAD, 6 runs (108 atoms): 1,776 to 3,409 s each on 4 vCPUs (AMD EPYC).", "r²SCAN relaxation of the glass in the DFT code, 6 runs (108 atoms): 344 to 529 s each on 16 vCPUs (AMD EPYC, Intel Xeon).", "levels of the glass in the DFT code, once with HSE06 and twice with dielectric-dependent PBE0, 6 runs (108 atoms): 253 to 721 s each on 16 vCPUs (AMD EPYC, Intel Xeon).", "melt and quench of the insulator on the channel with PET-MAD, 10 runs (291 atoms): 1,222 to 1,994 s each on 16 vCPUs (AMD EPYC).", "r²SCAN relaxation of the stack in the DFT code, 10 runs (381 atoms): 354 to 1,267 s each on 16 vCPUs (AMD EPYC, Intel Xeon)."]}